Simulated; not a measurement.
{"formula": "CsRb2TaPo4", "space_group": "I-42m", "property": "effective masses", "method": {"name": "r²SCAN+rVV10 without spin–orbit coupling or phonons, as the bare bands' conductivity masses, averaged over each edge's carriers at 300 K", "program": "The DFT code and BoltzTraP2 26.3.1", "known_error": "Without spin–orbit coupling, masses in compounds of Tl, Pb, Bi, Po or At can be far off, and in our tests on two lead chalcogenides were about four times the measured ones or more."}, "notes": ["A carrier's mass is the harmonic mean over directions.", "The distance to the next band is the least at one k-point, among the states within 0.1 eV of the edge.", "Spin–orbit coupling on its heavy atoms can change the masses markedly.", "Coordinates of k are in the reciprocal axes of the conventional cell.", "The remaining notes are on the crystal's structure and ground state.", "One compound that might be among its lowest competing phases, Ta₂₁Po₁₃ (structure by analogy, space group P6mm, with 136 atoms in its primitive cell), went uncalculated, so the energy above the hull may be too low.", "Nearly all the compounds of Po from which the hull is built are copies of like elements' compounds, so a missing competing phase is likelier than usual.", "Without spin–orbit coupling, the gap in r²SCAN+rVV10 of a compound of Pb, Bi or Po can be far wider than the real one, as it is in PbTe and Bi₂Te₃.", "With spin–orbit coupling a gap in r²SCAN+rVV10 is usually too narrow, so it needn't be nearer the real one than the gap without."], "values": {"electron_mass_mₑ": 0.88, "electron_masses_by_direction_mₑ": {"in the ab plane": 1.1, "along c": 0.63}, "electron_density_of_states_mass_mₑ": 0.92, "effective_density_of_conduction_states_at_300_K_per_cm3": 2.2e+19, "conduction_bottom_at": "zone-boundary point k = (0, 0, 1)", "distance_to_the_next_conduction_band_eV": 0.0, "hole_mass_mₑ": 0.86, "hole_masses_by_direction_mₑ": {"in the ab plane": 0.86, "along c": 0.84}, "hole_density_of_states_mass_mₑ": 0.79, "effective_density_of_valence_states_at_300_K_per_cm3": 1.8e+19, "valence_top_at": "zone-boundary point k = (0, 0, 1)", "distance_to_the_next_valence_band_eV": 0.07}, "structure": {"cell": {"a": 8.872, "c": 9.256}, "sites": [["Cs", "2a", 0, 0, 0], ["Rb", "4c", 0, 0.5, 0], ["Ta", "2b", 0, 0, 0.5], ["Po", "8i", 0.1762, 0.1762, 0.3304]], "relaxed_in": "r²SCAN+rVV10", "starting_structure": "a guess, made by putting other elements into another crystal's structure, with its cell estimated from like compounds, by learned potentials and a fit to DFT's volumes"}, "ground_state": {"method": "r²SCAN+rVV10", "program": "dft", "energy_above_hull_meV_per_atom": 24, "magnetic_order": "none"}, "run_times": {"this_property": ["r²SCAN+rVV10 single point with band energies (8 atoms, 3×3×3 k-mesh, bands at 27 k-points): 20 s on 4 vCPUs (AMD EPYC).", "r²SCAN+rVV10 single point with band energies, 4 runs (8 atoms, 3×3×3 k-mesh): from 20 s (bands at 88 k-points) to 76 s (bands at 320 k-points) on 16 vCPUs, summing to 2.9 min.", "BoltzTraP2, band interpolation and Boltzmann transport (8 atoms, 5 bands, 173 irreducible k-points): 5 s on 4 vCPUs (AMD EPYC).", "Together these used 49 vCPU-minutes."]}}